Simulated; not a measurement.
{"material": "amorphous SiO₂/largely crystalline HfO₂ with an oxide layer of 75% Mg and 25% Ge", "family": "dipole layers between amorphous silica and largely crystalline hafnia", "design": {"dopant": "Ge", "codopant": "Mg", "share": 75}, "added_cations_1e14_per_cm2": {"Ge": 1.81, "Mg": 5.44}, "method": "Learned potentials made this structure. NEP89 quenched the two films, and PET-MAD relaxed them, and then, with every mass set to 25 u, melted the middle of the stack at 5000 K, held it at 3200 K for 4.5 ps, cooled it to 1400 K in 9 ps and then to 100 K, and relaxed it. r²SCAN at 500 eV (PAW, Γ point, dipole correction) then relaxed it for up to 12 steps, towards 0.12 eV/Å. Atoms tagged 0 stayed where the potentials put them, and those tagged 2 moved as one body. The undoped stacks' and crystalline oxides' values were calculated beforehand in the DFT code, with the same PAW files. A threshold shift is the vacuum step of a blank, which is the same stack with a layer of HfO₂, less this stack's.", "check_against_measurements": "This method missed its check: for six elements, differences between mean shifts were 0.32 V off, where 0.25 was allowed and predicting no change gives 0.44. That supports a large change's direction, and not its size. The other quantities are unchecked. No measured shift was compared for Ge.", "limits": "There is no silicon channel, gate metal or fixed charge, and the layer was put at the interface by hand. The potentials have no explicit long-range electrostatics. PET-MAD's energies favour large dipoles more than r²SCAN's do, so it probably exaggerates differences between layers. The slab's free faces can set its gap. The melt's height is fixed by an assumed volume for each oxide, which the added thickness mostly repeats.", "note": "This is one small glass. Its step scatters from glass to glass by 0.6 to 1.2 V, depending on the layer, so only the mean of many is a prediction. A state's shares are as the DFT code divides it among the atoms, and another division would give other shares.", "zero_of_the_shifts": "The blank only adds HfO₂ to HfO₂, which should shift nothing, yet its vacuum step lies 0.26 ± 0.05 V from that of the stack with no layer, for an unknown cause. So the zero of these shifts is unsure by about that much, and those from the blank were mostly more negative than the measured ones.", "threshold_shift_of_all_cells_V": {"mean": -0.305, "standard_error": 0.086, "cells": 127, "mean_from_the_stack_with_no_layer": -0.042}, "r2SCAN": {"vacuum_step_hafnia_less_silica_eV": -0.756, "slab_gap_eV": 4.182, "highest_filled_state_shares": {"O": 0.94, "Si": 0.0, "Hf": 0.05, "Mg": 0.01, "Ge": 0.0}, "lowest_empty_state_shares": {"O": 0.62, "Si": 0.19, "Hf": 0.07, "Mg": 0.09, "Ge": 0.03}, "threshold_shift_V": -0.852, "largest_force_left_eV_per_angstrom": 0.224, "dopants": {"Ge": {"effective_coordination_number": 3.89, "oxygen_bond_angstrom": 1.748, "share_of_its_oxygens_on_Si": 0.0, "share_of_its_oxygens_on_Hf": 0.57}, "Mg": {"effective_coordination_number": 4.32, "oxygen_bond_angstrom": 2.037, "share_of_its_oxygens_on_Si": 0.36, "share_of_its_oxygens_on_Hf": 0.64}}, "Si_O_Si_bridges": 44, "oxygens_on_one_Si": 8, "O_O_bonds": 0}, "structure_from_the_learned_potentials": {"cell_angstrom": [10.5, 10.5, 28.0], "elements": "O O O Si O Si O Si O O O Si Si O Si O Si O O Si O O O Si Si O O O Si Si O Si O Si O Si O Si O Si O O Si O Si O O O O Si O O O O O O O O O O Si O Si O Si O O O O O Si O Hf Hf O Hf O O O O O O Hf O Hf Hf O Hf O Hf O O O O O Hf Hf Hf O O Hf O Hf O O O O Hf Hf O O O Hf O O O Hf O O Hf O O O Hf O O O O O O Hf O Hf O O O Hf O O Hf O O Hf O O Mg O Mg Mg Mg Mg O O O O Ge O O O O Ge Mg", "tags": "111010011010001111101001000000111001010101100100101101010011110010001110222112122122121111221112111212121121212122121122212221212111212212121221111111111111111111", "positions_angstrom": [[2.454, 5.943, 9.848], [4.114, 2.138, 11.738], [4.359, 0.456, 9.648], [3.048, 6.274, 8.351], [5.966, 6.283, 9.941], [3.704, 4.766, 5.885], [3.866, 1.414, 7.396], [4.504, 0.642, 11.241], [1.103, 9.132, 12.517], [5.513, 8.206, 5.271], [8.138, 6.03, 13.954], [8.765, 9.824, 6.204], [5.03, 0.634, 8.213], [2.208, 0.648, 5.447], [2.344, 9.063, 11.555], [4.333, 1.092, 15.16], [5.707, 7.49, 8.891], [6.694, 8.218, 12.239], [8.342, 1.546, 9.746], [8.962, 6.721, 6.395], [3.569, 4.838, 11.897], [8.94, 5.704, 7.674], [10.147, 10.12, 5.359], [2.53, 6.053, 11.482], [7.987, 1.631, 8.19], [7.657, 6.452, 5.424], [0.04, 3.918, 8.832], [5.44, 9.821, 7.321], [5.764, 9.775, 5.714], [8.961, 4.293, 8.471], [3.57, 10.069, 11.986], [6.889, 9.407, 11.163], [1.321, 1.419, 8.829], [3.611, 1.467, 5.796], [2.461, 5.691, 5.282], [4.326, 5.384, 15.136], [8.666, 0.412, 7.393], [6.823, 5.171, 13.523], [1.766, 6.825, 7.529], [1.122, 10.298, 8.984], [6.324, 6.992, 7.468], [7.844, 4.419, 9.675], [3.753, 3.521, 10.944], [6.371, 1.542, 8.263], [6.106, 6.777, 5.863], [8.422, 10.031, 11.367], [8.414, 3.063, 7.541], [5.112, 5.533, 5.46], [2.085, 9.418, 9.968], [1.471, 6.856, 5.92], [6.388, 8.8, 9.68], [10.172, 10.068, 9.645], [4.819, 0.511, 5.119], [3.052, 6.141, 14.546], [8.879, 8.308, 6.8], [5.122, 3.825, 10.072], [3.632, 4.993, 7.506], [3.628, 3.132, 5.473], [3.189, 7.574, 11.749], [10.461, 1.879, 10.932], [9.381, 0.623, 10.551], [6.02, 0.226, 11.579], [1.202, 9.896, 5.866], [1.726, 8.403, 5.386], [6.42, 4.802, 10.369], [1.096, 9.805, 7.47], [4.09, 7.516, 8.549], [7.354, 10.024, 5.387], [6.691, 4.814, 11.97], [2.27, 3.289, 10.28], [0.85, 2.687, 9.736], [10.402, 6.494, 5.653], [4.194, 9.427, 22.447], [9.451, 9.422, 22.459], [5.341, 0.674, 22.881], [3.24, 9.476, 18.766], [4.282, 4.358, 19.006], [0.415, 2.422, 21.063], [7.33, 8.94, 16.989], [5.667, 5.926, 21.062], [5.337, 4.177, 22.876], [0.599, 7.605, 15.31], [4.19, 5.924, 22.446], [8.197, 2.422, 20.876], [8.313, 2.588, 18.647], [1.532, 0.674, 21.345], [4.63, 5.943, 16.661], [0.611, 7.735, 17.409], [1.733, 5.948, 17.241], [8.5, 5.831, 18.745], [0.418, 9.424, 21.064], [8.192, 5.926, 20.876], [1.728, 0.58, 19.142], [5.478, 6.028, 14.058], [7.107, 4.204, 19.306], [1.527, 7.673, 21.341], [1.159, 5.859, 14.503], [3.505, 2.42, 18.773], [4.582, 9.25, 17.026], [2.901, 0.679, 22.82], [0.853, 0.669, 17.235], [0.094, 7.668, 22.874], [3.067, 5.905, 18.784], [5.337, 7.674, 22.878], [7.006, 7.728, 19.197], [8.781, 9.188, 14.482], [8.155, 0.674, 22.838], [5.798, 7.589, 17.517], [4.192, 2.424, 22.449], [4.295, 0.609, 19.022], [2.94, 5.921, 20.858], [9.687, 5.548, 16.912], [1.528, 4.172, 21.342], [2.946, 9.435, 20.859], [7.165, 0.894, 15.553], [5.672, 9.427, 21.068], [5.927, 2.424, 15.672], [6.91, 3.889, 14.499], [2.897, 4.175, 22.815], [9.449, 2.42, 22.459], [0.412, 5.921, 21.059], [5.042, 2.592, 17.4], [8.152, 7.675, 22.832], [6.782, 4.175, 21.358], [0.094, 4.171, 22.877], [4.23, 3.774, 15.074], [2.944, 2.422, 20.858], [1.036, 4.065, 15.332], [2.898, 7.676, 22.81], [9.574, 7.549, 18.776], [8.377, 9.327, 18.732], [7.078, 5.974, 17.247], [9.446, 5.92, 22.458], [7.634, 0.687, 19.052], [8.151, 4.173, 22.832], [8.201, 9.432, 20.876], [0.6, 4.069, 17.492], [0.098, 0.671, 22.879], [1.771, 7.676, 19.206], [6.786, 0.675, 21.362], [4.335, 7.567, 18.874], [5.671, 2.424, 21.068], [6.782, 7.675, 21.359], [10.003, 2.192, 17.518], [7.456, 3.295, 16.926], [5.836, 4.378, 17.856], [1.763, 4.205, 19.195], [8.143, 4.92, 15.847], [2.583, 2.384, 15.29], [1.344, 9.379, 14.455], [4.792, 7.959, 13.267], [1.938, 9.289, 17.181], [1.378, 0.707, 15.322], [2.157, 2.472, 17.238], [9.626, 4.172, 19.01], [7.451, 9.72, 15.374], [9.926, 9.721, 17.522], [5.881, 9.064, 14.734], [3.323, 8.902, 14.419], [1.231, 5.896, 12.446], [4.364, 9.86, 15.384], [8.344, 7.847, 13.246]]}, "structure_after_r2SCAN": {"cell_angstrom": [10.5, 10.5, 28.0], "elements": "O O O Si O Si O Si O O O Si Si O Si O Si O O Si O O O Si Si O O O Si Si O Si O Si O Si O Si O Si O O Si O Si O O O O Si O O O O O O O O O O Si O Si O Si O O O O O Si O Hf Hf O Hf O O O O O O Hf O Hf Hf O Hf O Hf O O O O O Hf Hf Hf O O Hf O Hf O O O O Hf Hf O O O Hf O O O Hf O O Hf O O O Hf O O O O O O Hf O Hf O O O Hf O O Hf O O Hf O O Mg O Mg Mg Mg Mg O O O O Ge O O O O Ge Mg", "tags": "111010011010001111101001000000111001010101100100101101010011110010001110222112122122121111221112111212121121212122121122212221212111212212121221111111111111111111", "positions_angstrom": [[2.461, 5.935, 9.836], [4.275, 2.198, 11.707], [4.407, 0.459, 9.66], [3.048, 6.274, 8.351], [5.972, 6.299, 9.931], [3.704, 4.766, 5.885], [3.866, 1.414, 7.396], [4.478, 0.647, 11.259], [1.122, 8.94, 12.38], [5.513, 8.206, 5.271], [8.559, 6.063, 13.529], [8.765, 9.824, 6.204], [5.03, 0.634, 8.213], [2.208, 0.648, 5.447], [2.373, 9.041, 11.425], [4.889, 1.153, 14.907], [5.702, 7.497, 8.882], [7.004, 8.094, 12.087], [8.388, 1.611, 9.727], [8.962, 6.721, 6.395], [3.704, 4.876, 11.809], [8.94, 5.704, 7.674], [10.147, 10.12, 5.359], [2.664, 6.112, 11.461], [7.987, 1.631, 8.19], [7.657, 6.452, 5.424], [0.04, 3.918, 8.832], [5.44, 9.821, 7.321], [5.764, 9.775, 5.714], [8.961, 4.293, 8.471], [3.273, 10.326, 11.906], [6.94, 9.364, 11.124], [1.333, 1.44, 8.815], [3.611, 1.467, 5.796], [2.461, 5.691, 5.282], [4.765, 5.448, 14.984], [8.666, 0.412, 7.393], [7.21, 5.218, 13.314], [1.766, 6.825, 7.529], [1.14, 10.319, 8.967], [6.324, 6.992, 7.468], [7.851, 4.438, 9.639], [3.824, 3.542, 10.881], [6.371, 1.542, 8.263], [6.106, 6.777, 5.863], [8.398, 10.14, 11.325], [8.414, 3.063, 7.541], [5.112, 5.533, 5.46], [2.12, 9.373, 9.84], [1.471, 6.856, 5.92], [6.399, 8.816, 9.632], [10.2, 10.106, 9.658], [4.819, 0.511, 5.119], [3.506, 6.228, 14.398], [8.879, 8.308, 6.8], [5.138, 3.833, 9.926], [3.632, 4.993, 7.506], [3.628, 3.132, 5.473], [3.345, 7.648, 11.59], [10.498, 1.907, 10.932], [9.411, 0.684, 10.544], [5.884, -0.024, 11.696], [1.202, 9.896, 5.866], [1.726, 8.403, 5.386], [6.419, 4.8, 10.3], [1.096, 9.805, 7.47], [4.09, 7.516, 8.549], [7.354, 10.024, 5.387], [6.717, 4.732, 11.873], [2.315, 3.273, 10.283], [0.881, 2.709, 9.734], [10.402, 6.494, 5.653], [4.897, 9.541, 22.175], [10.154, 9.536, 22.187], [6.044, 0.788, 22.609], [3.973, 9.601, 18.532], [4.948, 4.448, 18.776], [1.117, 2.536, 20.791], [7.954, 9.055, 16.729], [6.369, 6.04, 20.79], [6.04, 4.291, 22.604], [1.212, 7.824, 15.19], [4.893, 6.037, 22.175], [8.9, 2.536, 20.604], [8.971, 2.701, 18.341], [2.235, 0.788, 21.073], [5.159, 5.999, 16.508], [1.336, 7.968, 17.19], [2.31, 6.068, 16.989], [9.054, 5.978, 18.53], [1.12, 9.538, 20.792], [8.895, 6.04, 20.604], [2.462, 0.732, 18.904], [5.949, 6.099, 13.97], [7.758, 4.309, 19.034], [2.23, 7.787, 21.069], [1.532, 5.91, 14.557], [4.165, 2.503, 18.53], [5.227, 9.337, 16.779], [3.604, 0.793, 22.548], [1.552, 0.798, 16.987], [0.797, 7.782, 22.602], [3.732, 5.986, 18.493], [6.039, 7.788, 22.606], [7.674, 7.815, 18.918], [9.274, 9.167, 14.172], [8.858, 0.788, 22.566], [6.432, 7.67, 17.234], [4.894, 2.537, 22.177], [5.029, 0.719, 18.792], [3.642, 6.034, 20.586], [10.494, 5.437, 16.04], [2.231, 4.286, 21.07], [3.648, 9.549, 20.588], [7.722, 0.942, 15.183], [6.375, 9.541, 20.796], [6.488, 2.468, 15.41], [7.428, 3.934, 14.266], [3.6, 4.289, 22.544], [10.152, 2.534, 22.187], [1.115, 6.035, 20.787], [5.685, 2.67, 17.158], [8.854, 7.789, 22.561], [7.485, 4.289, 21.086], [0.796, 4.285, 22.605], [4.792, 3.843, 14.879], [3.647, 2.536, 20.586], [1.869, 4.0, 15.082], [3.6, 7.79, 22.538], [10.209, 7.594, 18.364], [9.023, 9.443, 18.441], [7.743, 6.058, 16.935], [10.149, 6.034, 22.186], [8.309, 0.801, 18.77], [8.854, 4.287, 22.56], [8.904, 9.546, 20.605], [1.302, 4.114, 17.132], [0.801, 0.785, 22.608], [2.483, 7.802, 18.95], [7.489, 0.789, 21.09], [5.028, 7.655, 18.628], [6.374, 2.538, 20.797], [7.484, 7.789, 21.087], [10.675, 2.276, 17.31], [8.077, 3.328, 16.653], [6.47, 4.446, 17.585], [2.425, 4.293, 18.904], [8.733, 4.904, 15.496], [3.176, 2.461, 14.976], [1.793, 9.484, 14.197], [5.204, 7.879, 13.201], [2.669, 9.49, 16.951], [1.934, 0.798, 15.056], [2.84, 2.524, 16.978], [10.248, 4.417, 18.517], [7.981, 9.758, 15.069], [10.625, 9.863, 17.353], [6.398, 9.07, 14.53], [3.83, 9.015, 14.164], [1.427, 5.974, 12.486], [4.903, 9.927, 15.142], [8.876, 7.869, 12.875]]}, "run_times": ["melt and quench of 2 cells with the learned potential PET-MAD, 64 runs (162 atoms): 1,965 to 5,062 s each on 4 vCPUs (AMD EPYC, Intel Xeon).", "r²SCAN relaxation, 128 runs (162 atoms): 95 to 1,274 s each on 16 vCPUs (AMD EPYC, Intel Xeon).", "HSE06 single point, 3 runs (162 atoms): 422 to 584 s each on 16 vCPUs (AMD EPYC)."]}